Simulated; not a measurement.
{"formula": "ZnGa2O4", "space_group": "Fd-3m", "property": "relaxed structure and ground state", "method": {"name": "PBE+D3", "program": "dft", "in_general": "The crystal is relaxed with density functional theory in a plane-wave PAW code, using PBE+D3, with spin. That is PBE, a GGA functional, with the D3(BJ) correction for dispersion forces. DFT starts from a learned potential's guess (PET-MAD or PET-OMat) where that lies near the starting structure, and from the starting structure too where the guess goes far. A few collinear magnetic orders are tried wherever a moment survives, and the relaxation keeps the starting symmetry unless such an order lowers it. All this is at 0 K, for perfectly ordered crystals, without zero-point energy, spin–orbit coupling or a Hubbard U."}, "structure": {"origin_choice": 2, "cell": {"a": 8.395}, "sites": [["Zn", "8a", 0.125, 0.125, 0.125], ["Ga", "16d", 0.5, 0.5, 0.5], ["O", "32e", 0.2614, 0.2614, 0.2614]], "relaxed_in": "PBE+D3", "starting_structure": "a calculated one from the Materials Project", "before_relaxation": {"space_group": "Fd-3m", "origin_choice": 2, "cell": {"a": 8.342}, "sites": [["Zn", "8a", 0.125, 0.125, 0.125], ["Ga", "16d", 0.5, 0.5, 0.5], ["O", "32e", 0.2615, 0.2615, 0.2615]]}}, "values": {"volume_Å3_per_atom": 10.57, "density_g_per_cm3": 6.04, "formation_energy_eV_per_atom": -1.819, "band_gap_eV": 2.46, "least_direct_gap_eV": 2.64, "magnetic_order": "none"}, "notes_on_the_results": {"notes": ["Relaxed ZnGa₂O₄: space group Fd-3m, 14 atoms in the primitive cell, 10.57 Å³ per atom, 6.04 g/cm³", "Neighbours: Zn has 4 O at 1.98 Å [ZnO₄ tetrahedron]. Ga has 6 O at 2.01 Å [GaO₆ octahedron, angles 84 to 96°]. O has 1 Zn at 1.98 Å and 3 Ga at 2.01 Å. The shortest Ga–Ga distance is 2.97 Å, Zn–Ga 3.48 Å and Zn–Zn 3.64 Å.", "Formation energy: −1.819 eV per atom, from hcp Zn (space group P6_3/mmc), α-Ga (space group Cmce) and O₂ molecules.", "Magnetism: no moments survive from a start with parallel spins.", "Band gap (PBE+D3): 2.46 eV, indirect, from a point near k = (0.56, 0.56, 0) to Γ. The least direct gap is 2.64 eV, at Γ. Here k is in the reciprocal axes of the conventional cell."]}, "run_times": {"this_calculation": ["PBE+D3 single point, 2 runs (14 atoms): 3 s (4×4×4 k-mesh, spin-polarised) and 3 s (7×7×7 k-mesh) on 4 vCPUs (AMD EPYC).", "PBE+D3 relaxation (14 atoms, 4×4×4 k-mesh, 5 steps): 6 s on 4 vCPUs (AMD EPYC).", "PBE+D3 single point with band energies, 2 runs (14 atoms, 4×4×4 k-mesh): 4 s (bands at 9 k-points) and 13 s (bands at 33 k-points) on 4 vCPUs.", "s-dftd3, D3 dispersion energies at several volumes (14 atoms): 2 s on 4 vCPUs (AMD EPYC).", "Together these used 2.1 vCPU-minutes."]}}